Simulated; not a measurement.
{"formula": "CaLa5Te8", "space_group": "I-4", "property": "orbital make-up of the electronic states", "method": {"name": "r²SCAN+rVV10, with Löwdin's projections of the states", "program": "our DFT code", "known_error": "In our tests on 61 crystals, our DFT code and VASP agreed within 0.05 eV on a centre and 1 point on a share nine times in ten, but another choice of orbitals often changes a share by 10 to 60% of itself, and typically moves a centre by 0.1 eV, or by 0.3 for an early metal's d and 0.7 for a metal's p."}, "notes": ["Our DFT code projects the states on free atoms' orbitals, made orthogonal by Löwdin's method, and our own script averages over energy, so counts and shares are approximate.", "A shell's centre is the mean energy of the middle 80% of its filled states, over all its element's atoms, and its marks are the means around their 10% and 90% points. Its count includes its share of the bonds, so a formally empty shell has one too.", "Energies are from the Fermi level, and states are counted down to −12 eV, or −17 for La 5d, Te 5s and Te 5p. A shell may have gaps between its marks, so its centre is a mean and needn't be a level. Weight in a distant band can pull a mark far out, and the centre too.", "Densities of states are of both spins, and are converged to about 5%, except beside narrow peaks and in dips. Those at the Fermi level are averaged over about 0.1 eV, so beside a steep edge they take in its tail.", "The rest of the states lies in shells that aren't named, such as most elements' outer s, or in no orbital, as between the atoms. Most metals' empty p shells aren't projected on, so their neighbours' counts and shares take in part of that weight.", "The empty d shell of Ca is projected on for the shares, and not for the counts.", "The d shells of Ca and La are wide enough to take in part of the neighbours' states, so their weight in the filled states and at the Fermi level can be too high.", "The f shell of La is empty in the free atom, so its count is mixed in from other states, and its weight in the filled states and at the Fermi level depends much on the projection.", "These states are calculated without spin–orbit coupling, which would split Te 5p."], "structure": {"cell": {"a": 9.626, "c": 9.701}, "sites": [["Ca", "2a", 0, 0, 0], ["La", "2c", 0, 0.5, 0.25], ["La", "8g", 0.1246, 0.2503, 0.6286], ["Te", "8g", 0.0726, 0.3213, 0.9536], ["Te", "8g", 0.0765, 0.1758, 0.3045]], "relaxed_in": "r²SCAN+rVV10", "starting_structure": "a calculated one from the Alexandria database"}, "values": {"filled_shells": {"La 5d": {"electrons_per_atom": 2.0, "centre_eV": null, "lower_mark_eV": null, "upper_mark_eV": -1.7}, "La 4f": {"electrons_per_atom": 0.2, "centre_eV": -2.71, "lower_mark_eV": -4.6, "upper_mark_eV": -0.4}, "Te 5s": {"electrons_per_atom": 1.7, "centre_eV": -12.15, "lower_mark_eV": -12.6, "upper_mark_eV": -11.2}, "Te 5p": {"electrons_per_atom": 4.6, "centre_eV": -3.8, "lower_mark_eV": -5.2, "upper_mark_eV": -2.4}}, "states_at_the_fermi_level_per_eV_per_atom": 0.57, "mean_states_per_eV_per_atom_in_ranges_from_the_fermi_level": {"−1.5 to 0 eV": 0.049, "−0.3 to 0 eV": 0.23, "0 to 0.3 eV": 1.04, "0 to 1.5 eV": 3.77}, "shares_at_the_fermi_level_percent": {"La 5d": 64, "La 4f": 19, "Te 5p": 7, "Ca 3d": 3, "Te 5s": 1, "the rest": 6}, "states_at_the_fermi_level_per_eV_per_atom_of_its_element": {"Ca 3d": 0.21, "La 5d": 1.02, "La 4f": 0.31, "Te 5s": 0.011, "Te 5p": 0.066}}, "ground_state": {"method": "r²SCAN+rVV10", "program": "our DFT code", "energy_above_hull_meV_per_atom": 11, "magnetic_order": "none"}, "notes_on_the_results": {"notes": ["Part of La 5d lies far down, among the s bands, which pull its lower mark down to −10.1 eV, and can pull its centre too, which comes out at −4.17 eV, so neither is given as a value.", "Within 1.5 eV of the Fermi level the density of states, per eV and atom and averaged over about 0.1 eV, is highest (12.93) at +1.05 eV. It stays above half of that from +0.93 to +1.23 eV. Unaveraged, it is under 0.002, as in a gap or a very light band, from about −1.88 to −0.43 eV.", "The remaining notes are on the crystal's structure and ground state.", "The ground state's Fermi level lies about 0.4 eV above a gap of about 1.5 eV, with 1 electron between them for every 14 atoms."]}, "run_times": {"this_property": ["Our DFT code, r²SCAN+rVV10 single point with density of states, 2 runs (14 atoms, 5×5×5 k-mesh, 10×10×10 k-mesh for the density of states): 1.9 min each on 16 vCPUs (AMD EPYC).", "Of these, the runs added for the analysis of the shells (methods run: r²SCAN+rVV10) used 31 vCPU-minutes.", "Of these, the runs added for the analysis of the Fermi level (methods run: r²SCAN+rVV10) used 30 vCPU-minutes.", "A calculation may also rest on runs that weren't added for it."]}}